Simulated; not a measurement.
{"formula": "AgPb2US5", "space_group": "Cmc2_1", "property": "altermagnetism and spin splitting", "method": {"name": "r²SCAN+rVV10", "program": "dft", "known_error": "Its classing of a given order agreed with a second analysis for all 137 antiferromagnets in our tests, so it is as sure as the calculated order and structure."}, "notes": ["The values leave out spin–orbit coupling.", "The remaining notes are on the crystal's structure and ground state.", "A partly filled 5f shell has several states in r²SCAN, and a calculation can end in one that is up to 0.1 eV per atom above the lowest, with another gap and another ranking of the magnetic orders.", "The moments on uranium are the spins alone, without the orbital moment, which opposes the spin and is usually as large or larger. The real moments on uranium, and their order, may be quite different, or they may vanish.", "r²SCAN puts the filled 5f levels of uranium too high and the empty ones too low, so the real gap may be much wider than r²SCAN's.", "With spin–orbit coupling a gap in r²SCAN+rVV10 is usually too narrow, so it needn't be nearer the real one than the gap without.", "r²SCAN+rVV10 can choose the wrong magnetic order, or give one to a crystal that really has none."], "caution": "The crystal's structure or ground state is in some doubt; see the notes after the results.", "values": {"is_altermagnet": false, "largest_spin_moment_within_a_sphere_μB": 1.21, "best_other_order_less_best_altermagnet_meV_per_magnetic_atom": -6.2}, "structure": {"cell": {"a": 4.033, "b": 17.227, "c": 12.741}, "sites": [["Ag", "4a", 0, 0.0665, 0], ["Pb", "4a", 0, 0.3916, 0.1498], ["Pb", "4a", 0, 0.407, 0.7929], ["U", "4a", 0, 0.2833, 0.4217], ["S", "4a", 0, 0.0004, 0.171], ["S", "4a", 0, 0.1325, 0.4448], ["S", "4a", 0, 0.2108, 0.0552], ["S", "4a", 0, 0.2319, 0.7854], ["S", "4a", 0, 0.4304, 0.3811]], "relaxed_in": "r²SCAN+rVV10", "starting_structure": "a calculated one from the Alexandria database"}, "ground_state": {"method": "r²SCAN+rVV10", "program": "dft", "energy_above_hull_meV_per_atom": 11, "magnetic_order": "antiferromagnetic"}, "notes_on_the_results": {"notes": ["In the calculated order, spins are opposed in all of the U–U pairs at 4.03 Å. The real crystal's pattern can be another.", "It isn't an altermagnet, since a translation takes one spin's atoms to the other's, which makes the two spins' bands the same at every k-point. Of the orders that were searched, the best altermagnet lies 6.2 meV per U higher. That compares the best order of each sort on the structure and k-points of the search's rougher runs, and so leaves out what each gains by relaxing.", "The remaining notes are on the crystal's structure and ground state.", "The ground state's band edges weren't searched for again with spin–orbit coupling, so its gap with that may be too wide."]}}